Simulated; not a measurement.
{"formula": "Ag5In", "space_group": "Cmmm", "property": "electric field gradients and quadrupole couplings", "method": {"name": "r²SCAN", "program": "dft", "known_error": "In our tests on 74 crystals, 83 quadrupole couplings of various elements lay typically 10% from the measured ones, and within 25% four times in five, though small ones can be far off."}, "notes": ["Spin–orbit coupling is left out, which can move the gradients at and beside In. In our tests it moved some heavy elements' by next to nothing, and Bi's in Bi₂Se₃ by over half."], "caution": "Some of these results are doubtful; see the notes after them.", "structure": {"cell": {"a": 4.119, "b": 12.396, "c": 4.232}, "sites": [["Ag", "2a", 0, 0, 0], ["Ag", "4i", 0, 0.3309, 0], ["Ag", "4j", 0, 0.1681, 0.5], ["In", "2c", 0.5, 0, 0.5]], "relaxed_in": "r²SCAN", "starting_structure": "a calculated one from the Alexandria database"}, "values": {"sites": null}, "ground_state": {"method": "r²SCAN", "program": "dft", "energy_above_hull_meV_per_atom": 7, "magnetic_order": "none"}, "notes_on_the_results": {"notes": ["The gradients are for atoms at rest. Vzz is the tensor's principal value of largest size, in 10²¹ V/m², and η its asymmetry. C_Q is the size of eQVzz/h, for ¹¹⁵In, which has spin 9/2 and Q = +772 mb (Stone, IAEA, INDC(NDS)-0833, 2021). A site's number counts its element's sites in the structure's order. None is given as a value, since a gradient at In didn't settle.", "The gradient at In didn't settle, since its Vzz of about −0.31 changes by 0.28 on a coarser mesh of k-points.", "Vzz at other sites: Ag1 −2.64, Ag2 −1.28, Ag3 −1.71.", "At another element's site that isn't called unsure, a coarser mesh of k-points may change the gradient by up to a quarter, or by 0.04 × 10²¹ V/m² where it is small.", "The remaining notes are on the crystal's structure and ground state.", "Another structure of this formula, one from Alexandria in space group C2/m, lies 7 meV per atom below the crystal."]}, "run_times": {"this_property": ["r²SCAN single point with electric field gradients (6 atoms, 3,900 k-points): 28 s on 16 vCPUs (Intel Xeon).", "r²SCAN single point with electric field gradients (6 atoms, 1,728 k-points): 48 s on 4 vCPUs (Intel Xeon).", "Together these used 11 vCPU-minutes."]}}